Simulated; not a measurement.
{"property": "XPS core-level shifts at a defect", "host": "crystalline InGaZnO₄, with Ga and Zn ordered in rows", "formula": "InGaZnO4", "space_group": "P2/m", "defect": "Si on a site of Ga next to an interstitial O", "symbol": "Si_Ga–O_i(-1)", "charge": -1, "series": ["Core-level shifts of Si in crystalline InGaZnO₄, with Ga and Zn ordered in rows", "Core-level shifts of the host's atoms around a guest on a site of Ga next to an interstitial O in crystalline InGaZnO₄, with Ga and Zn ordered in rows"], "method": "Every value is calculated by DFT, and not measured, in the plane-wave PAW program VASP 6.6.1. The cell has 168 sites, on a lattice from r²SCAN in our DFT code, with one mean-value k-point, a cutoff of 410 eV, a finer grid for the density than usual and the PAW files Ga_d_GW, In_d, O, Si_GW and Zn. The start is the lowest state of this charge in an earlier search of many sites, shapes and spins, in r²SCAN and HSE06. Its relaxation is in the meta-GGA r²SCAN, as a closed shell. That state's bonds, charges and core levels are used to choose at most three atoms, within 5.5 Å of the defect. On that structure, r²SCAN, the screened hybrid HSE06 and the GGA PBEsol give each one's binding energy as the difference of two total energies (ΔSCF), without and with a whole core hole. Its electron leaves the cell, the valence electrons relax, and the atoms and the other core electrons are held. The hole has no spin, and there is no spin–orbit coupling. Such an energy holds a constant of the PAW file, so only its shift is given, from a reference in the same supercell. Our own code aligns each cell with the perfect one by its far atoms' core levels, and takes out the potential of a charged defect's images, as Kumagai and Oba's point charges (Phys. Rev. B 89, 195205) in the crystal's calculated static permittivity. Bader charges are from critic2, with the smooth valence density summed in the whole density's basins, so they can differ from all-electron ones. The warm-ups start from neutral atoms' density, which in a charged cell draws a harmless warning from VASP's mixer (BRMIX).", "definitions": "A positive shift is to a higher binding energy. It's that between two peaks of one sample, with one Fermi level, in the limit of few defects. A defect that moves the Fermi level also moves all the peaks together, which isn't counted. A charged defect's own potential is counted, with no screening by free carriers or by a nearby defect of the other sign. The initial-state part is from the Kohn–Sham core level in the ground state, and the screening part is the rest, which is negative where the electrons screen the hole better than at the reference. The final state is the one that an SCF with a closed shell reached, and there are no satellites, widths or intensities. Few atoms lie beside a dilute defect, so a shift doesn't show that its peak could be seen. A small v is a vacancy.", "lab_check": "This method missed its lab check, whose mark was a mean miss of 25%. On 36 shifts of a host's atom with one or two known bonds changed, r²SCAN's mean miss was 0.63 eV, or 56% of the measured shifts' mean size (59% in HSE06 and 52% in PBEsol). Of the 34 that were measured at 0.3 eV or more, it gave 33 the right sign and 1 almost no shift, but it gave the smaller shift of Si–H in silicon the wrong sign. All are lines of O, C, Si, Ge or As, so no metal's line was checked, and none was measured at a lone defect in a bulk crystal. They are of the same bond at a surface, at an interface or in a film, where its strain, screening and charge differ. Our shift was too large in 13 of the 14 where our defect was charged (mostly O–H), and too small in 15 of the 22 where it was neutral. On 6 shifts between two forms of a guest, mostly in heavily doped or implanted samples, r²SCAN's mean miss was 2.55 eV (89%), with every sign right. Most of that miss is from two shifts in SiO₂ between forms of opposite charge, which it made about 2.5 times too large.", "known_error": "In our tests in r²SCAN, a cell about twice as large moved 35 shifts at 16 charged defects by a mean 0.02 eV (1.5% of their mean size) and at most 0.08, and 12 shifts at 6 neutral ones by a mean 0.04 eV (6%) and at most 0.15, at a deep defect in silicon. A cutoff of 600 eV with harder PAW files for the light elements moved 20 shifts by a mean 0.01 eV (0.7%). Like atoms' core levels in the perfect cells differ by up to 0.04 eV, and mostly by under 0.01, so a shift of under 0.1 eV means little. Searching 61 defects again, with three times the random moves, found a lower state at 7 of their 183 stable charges (4%).", "notes": ["In our tests on a few gas molecules, the frozen core of this PAW file for Si made Si 2p shifts about 10% larger than all-electron ΔSCF's in PySCF with bonds to F or Cl, and about 20% with bonds to O."], "lines": [{"line": "Si 2p", "atom": "Si2", "which": "the defect's own Si", "neighbours_in_r²SCAN": "5 O at 1.66 to 1.87 Å", "Bader_charge_in_r²SCAN_e": 3.22, "against": "the line of Si_Ga(+1) in the same crystal", "shift_eV": {"r²SCAN": -1.33, "HSE06": -1.38, "PBEsol": -1.26}, "agreement_between_methods": "The three methods agree on the sign. They span 0.12 eV, or 9% of their mean size.", "parts_in_r²SCAN_eV": {"initial_state": -1.23, "screening": -0.1}, "alignment_and_images_included_in_r²SCAN_eV": -0.51, "reference_sites_in_r²SCAN": [{"neighbours": "4 O at 1.64 to 1.67 Å", "Bader_charge_e": 3.2}]}, {"line": "O 1s", "atom": "O1", "which": "part of the defect itself, on no site of O's own or sharing one", "neighbours_in_r²SCAN": "1 Si at 1.66 Å and 2 Zn at 1.93 to 2.09 Å", "Bader_charge_in_r²SCAN_e": -1.48, "against": "the mean line of O's sites in the perfect crystal", "shift_eV": {"r²SCAN": -0.84, "HSE06": -0.89, "PBEsol": -0.81}, "agreement_between_methods": "The three methods agree on the sign. They span 0.08 eV, or 9% of their mean size.", "parts_in_r²SCAN_eV": {"initial_state": -1.27, "screening": 0.43}, "alignment_and_images_included_in_r²SCAN_eV": -0.23, "reference_sites_in_r²SCAN": [{"share": 0.25, "neighbours": "2 Ga at 1.88 to 2.15 Å and 2 Zn at 1.97 to 1.98 Å", "Bader_charge_e": -1.3, "shift_from_the_mean_eV": 0.07}, {"share": 0.25, "neighbours": "2 Ga at 1.89 to 1.90 Å and 2 Zn at 1.99 to 2.34 Å", "Bader_charge_e": -1.3, "shift_from_the_mean_eV": 0.27}, {"share": 0.25, "neighbours": "1 Zn at 1.98 Å and 3 In at 2.15 to 2.17 Å", "Bader_charge_e": -1.28, "shift_from_the_mean_eV": -0.24}, {"share": 0.25, "neighbours": "1 Ga at 1.94 Å and 3 In at 2.21 to 2.23 Å", "Bader_charge_e": -1.3, "shift_from_the_mean_eV": -0.1}]}, {"line": "O 1s", "atom": "O3", "which": "of the O at and around the defect, the one with the largest initial-state shift, which is part of the defect itself, on no site of O's own or sharing one", "neighbours_in_r²SCAN": "1 Si at 1.70 Å, 1 Ga at 1.84 Å and 1 Zn at 2.03 Å", "Bader_charge_in_r²SCAN_e": -1.44, "against": "the mean line of O's sites in the perfect crystal", "shift_eV": {"r²SCAN": -1.12, "HSE06": -1.15, "PBEsol": -1.06}, "agreement_between_methods": "The three methods agree on the sign. They span 0.09 eV, or 8% of their mean size.", "parts_in_r²SCAN_eV": {"initial_state": -1.63, "screening": 0.51}, "alignment_and_images_included_in_r²SCAN_eV": -0.23, "reference_sites_in_r²SCAN": [{"share": 0.25, "neighbours": "2 Ga at 1.88 to 2.15 Å and 2 Zn at 1.97 to 1.98 Å", "Bader_charge_e": -1.3, "shift_from_the_mean_eV": 0.07}, {"share": 0.25, "neighbours": "2 Ga at 1.89 to 1.90 Å and 2 Zn at 1.99 to 2.34 Å", "Bader_charge_e": -1.3, "shift_from_the_mean_eV": 0.27}, {"share": 0.25, "neighbours": "1 Zn at 1.98 Å and 3 In at 2.15 to 2.17 Å", "Bader_charge_e": -1.28, "shift_from_the_mean_eV": -0.24}, {"share": 0.25, "neighbours": "1 Ga at 1.94 Å and 3 In at 2.21 to 2.23 Å", "Bader_charge_e": -1.3, "shift_from_the_mean_eV": -0.1}]}], "structure_in_r²SCAN": {"shape": "One O lies between the sites, with 1 Si at 1.66 Å, 2 Zn at 1.93 to 2.09 Å and 2 O at 2.40 to 2.41 Å. One Si lies on a 5-fold site of Ga, with 5 O at 1.66 to 1.87 Å. One O lies between the sites, with 1 Si at 1.70 Å, 1 Ga at 1.84 Å, 1 Zn at 2.03 Å and 2 O at 2.34 to 2.40 Å. A 4-fold site of O is empty, 1.13 Å from the O, 1.87 Å from the Si and 1.66 Å from the O. Of the host's other atoms, these have drawn together: In–O from 3.38 to 2.38 Å. The empty site of O is of kind 2 of 4, which has 2 Ga at 1.89 to 1.90 Å and 2 Zn at 1.99 to 2.34 Å in the perfect crystal.", "largest_force_eV_per_Å": 0.03, "triplet_above_the_closed_shell_at_this_structure_and_k_point_eV": 2.49, "nearest_and_most_shifted_atoms": {"columns": "atom, x, y and z (Å from the defect's middle), Bader charge (e), and initial-state shift (eV; Ga 2p, O 1s, Si 2p and Zn 2p) from its own site in the perfect crystal, or for one of the defect's own atoms from its reference", "rows": ["O1 -0.680 -0.761 -0.473 -1.48 -1.27", "Si2 0.809 -0.620 0.251 +3.22 -1.23", "O3 0.636 1.067 0.347 -1.44 -1.63", "O4 2.356 -0.334 -0.393 -1.47 -0.75", "O5 0.838 -0.782 1.967 -1.46 +0.01", "Ga6 -0.660 2.355 0.123 +1.91 -0.37", "O7 0.981 -2.460 -0.062 -1.40 -0.59", "Zn8 -2.513 -0.773 0.114 +1.32 -0.35", "Zn9 2.328 2.167 0.151 +1.35 -0.29", "Zn10 -0.823 0.160 -2.341 +1.35 -0.56", "O11 0.811 3.473 -0.309 -1.30 -0.63", "O12 -0.757 2.124 -1.938 -1.30 -0.12", "O13 -0.876 2.265 2.067 -1.29 -0.29", "O14 -2.641 -0.749 -2.230 -1.31 -0.57", "Zn15 -0.781 -3.422 0.106 +1.35 -0.33", "O16 -2.604 -2.721 -0.241 -1.31 -0.49", "O17 0.926 -0.672 -2.738 -1.30 -0.87", "O18 2.679 0.379 -4.316 -1.30 -0.57"]}, "references": {"Si_Ga(+1)": "One Si lies 0.30 Å from a 5-fold site of Ga, with 4 O at 1.64 to 1.67 Å."}, "primitive_cell_Å": ["6.6346 0.0248 0.0275", "-1.6479 2.8543 0.0000", "1.6985 0.9806 8.6074"], "supercell_matrix": [[-2, -3, 1], [0, 3, -1], [-1, -3, -1]], "nearest_image_Å": 13.2}, "run_times": ["r²SCAN relaxation in VASP, with core levels and a triplet's single point, 2 runs (168 to 169 atoms): 1,553 to 2,396 s each on 16 vCPUs (AMD EPYC, Intel Xeon).", "r²SCAN relaxation of the perfect cell in VASP, with core levels (168 atoms): 1,183 s on 16 vCPUs (AMD EPYC).", "r²SCAN single point in VASP, and its Bader charges in critic2, 3 runs (168 to 169 atoms): 760 to 1,928 s each on 16 vCPUs (AMD EPYC).", "r²SCAN single points without a core hole and with each, in VASP, from a semilocal warm-up, 3 runs (168 to 169 atoms): 1,691 to 2,516 s each on 16 vCPUs (AMD EPYC).", "HSE06 single point without a core hole, in VASP, from a semilocal warm-up, 3 runs (168 to 169 atoms): 2,686 to 3,777 s each on 16 vCPUs (AMD EPYC, Intel Xeon).", "HSE06 single point with a core hole, in VASP, from a semilocal warm-up, 8 runs (168 to 169 atoms): 2,747 to 5,057 s each on 16 vCPUs (AMD EPYC, Intel Xeon).", "PBEsol single points without a core hole and with each, in VASP, from a semilocal warm-up, 3 runs (168 to 169 atoms): 1,102 to 3,202 s each on 16 vCPUs (AMD EPYC, Intel Xeon).", "PBEsol single point without a core hole, in VASP, from a semilocal warm-up (168 atoms): 293 s on 16 vCPUs (AMD EPYC)."]}